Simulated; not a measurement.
{"formula": "C6H11NO3", "space_group": "P2_1", "property": "effective masses", "method": {"name": "r²SCAN+rVV10 without spin–orbit coupling or phonons, as the bare bands' conductivity masses, averaged over each edge's carriers at 300 K", "program": "The DFT code and BoltzTraP2 26.3.1"}, "notes": ["A carrier's mass is the harmonic mean over directions.", "The distance to the next band is the least at one k-point, among the states within 0.1 eV of the edge.", "A density-of-states mass gives the effective density of states at 300 K, and can lie under the conductivity mass where a band isn't parabolic.", "Coordinates of k are in the reciprocal axes of the conventional cell.", "The remaining notes are on the crystal's structure and ground state.", "In a crystal of molecules, the gap in r²SCAN+rVV10 was typically 35 to 45% narrower than by G₀W₀ in our tests."], "caution": "The crystal's structure or ground state is in some doubt; see the notes after the results.", "values": {"electron_mass_mₑ": 8.3, "electron_masses_by_direction_mₑ": {"along b": 4.6, "at 8° from a": 8.1, "at 8° from the normal to the ab plane": 48}, "electron_density_of_states_mass_mₑ": 8.1, "effective_density_of_conduction_states_at_300_K_per_cm3": 5.8e+20, "conduction_bottom_at": "near k = (0.43, 0, 0.21)", "distance_to_the_next_conduction_band_eV": 0.12, "hole_mass_mₑ": 27, "hole_masses_by_direction_mₑ": {"along b": 22, "at 6° from the normal to the bc plane": 25, "at 6° from c": 38}, "hole_density_of_states_mass_mₑ": 18, "effective_density_of_valence_states_at_300_K_per_cm3": 2e+21, "valence_top_at": "Γ", "distance_to_the_next_valence_band_eV": 0.0}, "structure": {"cell": {"a": 6.528, "b": 5.703, "c": 8.787, "beta": 100.2}, "sites": [["C", "2a", 0.0588, 0, 0.3383], ["C", "2a", 0.0632, 0.8279, 0.8565], ["C", "2a", 0.1234, 0.6209, 0.7641], ["C", "2a", 0.2738, 0.9463, 0.9138], ["C", "2a", 0.3878, 0.5712, 0.5937], ["C", "2a", 0.4005, 0.8982, 0.7859], ["H", "2a", -0.0107, 0.7746, 0.953], ["H", "2a", 0.0403, 0.447, 0.2191], ["H", "2a", 0.1829, 0.8472, 0.5883], ["H", "2a", 0.2152, 0.4938, 0.8409], ["H", "2a", 0.2571, 0.1352, 0.9296], ["H", "2a", 0.2771, 0.4674, 0.514], ["H", "2a", 0.2854, 0.8464, 0.1277], ["H", "2a", 0.4336, 0.054, 0.723], ["H", "2a", 0.4873, 0.6708, 0.5303], ["H", "2a", 0.4836, 0.4616, 0.6793], ["H", "2a", 0.455, 0.3089, 0.1658], ["O", "2a", 0.1027, 0.0679, 0.4765], ["O", "2a", 0.1515, 0.8461, 0.2748], ["O", "2a", 0.3792, 0.841, 0.0514], ["N", "2a", 0.2689, 0.7363, 0.6738]], "relaxed_in": "r²SCAN+rVV10", "starting_structure": "a measured one from the Crystallography Open Database"}, "ground_state": {"method": "r²SCAN+rVV10", "program": "dft", "energy_above_hull_meV_per_atom": 147, "magnetic_order": "none"}, "notes_on_the_results": {"notes": ["The remaining notes are on the crystal's structure and ground state.", "Learned potentials relaxed some other structures of this formula and put them higher, and DFT didn't calculate them, so one may still be lower."], "on_the_method": {"known_error": "We have no test on crystals of molecules or on bands as narrow as its electrons' and holes', whose masses depend strongly on the functional, and whose real carriers often hop as small polarons."}}, "run_times": {"this_property": ["r²SCAN+rVV10 single point with band energies, 5 runs (42 atoms, 36 k-points): from 6 s (bands at 1 k-point) to 36 s (bands at 320 k-points) on 16 vCPUs (AMD EPYC), summing to 2.0 min.", "BoltzTraP2, band interpolation and Boltzmann transport (42 atoms, 8 bands, 308 irreducible k-points): 7 s on 4 vCPUs (AMD EPYC).", "Together these used 33 vCPU-minutes."]}}